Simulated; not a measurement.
{"material": "Zr on CdSe(0001)", "family": "semiconductors under one contact", "design": {"semiconductor": "CdSe", "face": "(0001)", "contact": "Zr"}, "name": "Zr on CdSe(0001)", "semiconductor": "CdSe", "semiconductor_face": "(0001)", "contact": "Zr", "contact_structure": "hcp", "contact_space_group": "P6_3/mmc", "spin": "none, so any magnetic order is left out", "terminating_element": null, "segregated_element": null, "method": "Periodic cells of alternating semiconductor and contact, each with two interfaces and its own orientation of the contact, which takes the strain. The learned potential PET-MAD chose each cell's endings and arrangement. Our DFT code then relaxed all but the semiconductor's middle in r²SCAN (PAW, 480 eV). A barrier joins r²SCAN's Fermi level to the bulk's HSE06 band edges through the electrostatic potential in that middle, with spin–orbit coupling in the valence edge. It is the named face's, and the interface energy is the mean of that face's and the opposite one's. The interface energy is against the bulk semiconductor and the strained contact, whose strain energy is the learned potential's, at the chemical potentials given, which are in the middle of any range that is left free, and against the pure element for any added atoms. That with no reservoir has each cell at the potentials that favour it least, of those that the two crystals allow. A relaxation has settled once its forces are under 0.12 eV/Å and the next step promises under 0.03 eV, or once they are under 0.35 eV/Å and two steps have gained under 0.03 eV.", "check_against_measurements": {"summary": "The calculated electron barriers were compared with 84 published values, for cleanly laid metals and a few silicides on 16 semiconductors, and their difference between two semiconductors under one contact was 0.42 eV off (root mean square), or 0.38 eV without two partly finished cases. Diamond, SiC, GaN and ZnO were then set aside, as their barriers had been 0.6 to 1.2 eV off in separate checks of changing the contact, and on the other eleven it was 0.30 eV off, against 0.58 eV for predicting none, with barriers that were 0.16 eV too low on average, and nearly 0.4 eV on ZnS, ZnTe and CdTe. The difference between two contacts on one III–V crystal was worse than predicting none, and so was that between two nitrides or other such compounds on Si or Ge. On Ge, counting a later comparison, six of the seven contacts that were calculated under 0.35 eV measure 0.49 to 0.60. The ordered alloys, InAs, GaSb, AlSb, AlP, BP, BAs, BeTe, CdSe, the polar faces of CdS, compound contacts on any of these but Si and Ge, hole barriers, interface energies and the effect of changing the face are unchecked.", "properties": {"electron barrier": {"bar": "missed, with an error in a change of 0.42 eV, against a bar of 0.40 and 1.50 for predicting no change, once two partly finished cases are counted", "least_change_taken_as_resolved": "0.45 eV"}}, "failed": {"a barrier's change between two contacts on one III–V crystal": "an error in a change of 0.22 eV, against a bar of 0.40 and 0.17 for predicting no change", "a barrier's change between two nitrides or other such compounds on Si or Ge": "an error in a change of 0.36 eV, against a bar of 0.40 and 0.26 for predicting no change"}}, "notes": ["on this polar face the barrier is rough, as the potential's slope in the semiconductor's middle is followed in a straight line to the face", "every interface is clean and at 0 K; the search lets the outer 3 to 4 Å of each crystal mix, which for a reactive metal can take up most or all of the contact, as that may be only 11 Å thick", "the search is short and can miss the lowest arrangement, and the barriers have no image lowering or band bending", "the k-mesh is shifted to leave out the zone's centre, so states at a band's very edge aren't sampled; a negative barrier means that the Fermi level lies in the band, and its size is rough", "VASP supplied the band edges' small steps from the k-mesh to the true extrema, and the spin–orbit shift", "the search could add or remove outer atoms, so the element that meets the contact needn't be the one that usually ends this face"], "caution": "Some of these results are doubtful; see the notes after them.", "electron_barrier_eV": -0.65, "hole_barrier_eV": 2.07, "hse06_band_gap_eV": 1.41, "interface_energy_J_per_m2": -0.93, "interface_energy_with_no_reservoir_J_per_m2": -0.46, "values_are": "means over the cells", "cells_without_a_result": 0, "barrier_standard_error_eV": 0.14, "barrier_standard_error_is": "from the 0.14 eV by which such a contact's cells usually scatter", "chemical_potentials_against_the_elements_eV": {"Cd": -0.76, "Se": -0.76, "Zr": 0.0}, "cells": [{"contact_face": "(0001)", "contact_strains_percent": [1.3, 1.3], "area_angstrom2": 65.4, "formula": "Cd28Se33Zr42", "electron_barrier_eV": -0.65, "hole_barrier_eV": 2.07, "interface_energy_J_per_m2": -0.93, "rough_electron_barrier_at_the_opposite_face_eV": 0.0, "depth_of_the_deepest_atom_whose_bonding_differs_from_the_bulks_angstrom": 4.3, "k_mesh": [4, 4, 1], "largest_force_eV_per_angstrom": 0.082, "relaxation_settled": true, "thickest_mixed_layer_angstrom": 1.0, "contact_atoms": 42, "contact_atoms_over_3.6_angstrom_from_the_semiconductors": 22, "structure_from_the_learned_potential": {"lattice_angstrom": [[8.692, 0.0, 0.0], [-4.346, 7.528, 0.0], [4.699, -3.796, 41.245]], "species": ["Zr", "Zr", "Zr", "Zr", "Zr", "Zr", "Zr", "Se", "Se", "Zr", "Zr", "Zr", "Zr", "Zr", "Zr", "Se", "Se", "Cd", "Cd", "Cd", "Cd", "Se", "Se", "Se", "Se", "Cd", "Cd", "Cd", "Cd", "Se", "Se", "Se", "Se", "Cd", "Cd", "Cd", "Cd", "Se", "Se", "Se", "Se", "Cd", "Cd", "Cd", "Cd", "Se", "Se", "Se", "Se", "Cd", "Cd", "Cd", "Cd", "Se", "Se", "Se", "Se", "Cd", "Cd", "Cd", "Cd", "Se", "Se", "Se", "Se", "Cd", "Cd", "Cd", "Cd", "Zr", "Se", "Se", "Se", "Se", "Se", "Zr", "Zr", "Zr", "Zr", "Zr", "Zr", "Zr", "Zr", "Zr", "Zr", "Zr", "Zr", "Zr", "Zr", "Zr", "Zr", "Zr", "Zr", "Zr", "Zr", "Zr", "Zr", "Zr", "Zr", "Zr", "Zr", "Zr", "Zr"], "cartesian_positions_angstrom": [[3.07, 1.265, -17.302], [3.808, 4.568, -17.199], [6.043, 2.238, -17.189], [0.717, 3.342, -17.122], [-1.651, 5.539, -17.031], [1.259, 6.668, -16.991], [-4.214, 7.552, -16.902], [-1.296, 3.373, -15.21], [3.083, 6.106, -14.842], [3.013, 3.193, -14.727], [-1.015, 7.554, -14.661], [5.602, 5.175, -14.281], [0.517, 5.072, -14.266], [6.159, 1.054, -14.229], [0.559, 1.628, -14.187], [4.822, 3.008, -12.731], [-2.704, 7.275, -12.572], [1.848, 3.586, -11.918], [0.418, 6.964, -11.895], [-1.17, 4.136, -11.844], [7.704, 0.638, -11.656], [-2.095, 3.804, -9.351], [-0.007, 7.526, -9.345], [2.21, 3.741, -9.317], [8.6, 0.02, -9.227], [2.113, 6.248, -8.378], [4.421, 2.521, -8.442], [-2.194, 6.296, -8.423], [0.025, 2.53, -8.372], [2.173, 6.273, -5.757], [4.346, 2.509, -5.757], [-2.173, 6.273, -5.757], [0.0, 2.509, -5.757], [0.0, 0.0, -4.877], [6.519, 3.764, -4.877], [0.0, 7.528, -4.877], [2.173, 3.764, -4.877], [0.0, 0.0, -2.212], [6.519, 3.764, -2.212], [0.0, 7.528, -2.212], [2.173, 3.764, -2.212], [2.173, 6.273, -1.332], [4.346, 2.509, -1.332], [-2.173, 6.273, -1.332], [0.0, 2.509, -1.332], [2.173, 6.273, 1.332], [4.346, 2.509, 1.332], [-2.173, 6.273, 1.332], [0.0, 2.509, 1.332], [0.0, 0.0, 2.212], [6.519, 3.764, 2.212], [0.0, 7.528, 2.212], [2.173, 3.764, 2.212], [0.0, 0.0, 4.877], [6.519, 3.764, 4.877], [0.0, 7.528, 4.877], [2.173, 3.764, 4.877], [2.173, 6.273, 5.757], [4.346, 2.509, 5.757], [-2.173, 6.273, 5.757], [0.0, 2.509, 5.757], [2.05, 6.28, 8.458], [4.46, 2.598, 8.613], [-2.29, 6.37, 8.393], [0.033, 2.369, 8.453], [2.117, 3.767, 9.157], [-1.89, 3.947, 9.235], [-0.116, 7.526, 9.278], [4.175, 7.458, 9.533], [4.73, 3.039, 11.546], [4.57, 5.996, 11.792], [3.401, 0.191, 11.878], [6.581, 0.995, 11.854], [2.135, 3.524, 11.929], [-1.355, 4.112, 11.974], [-2.137, 5.984, 13.694], [8.474, 0.548, 13.722], [0.949, 7.154, 13.79], [0.448, 3.862, 13.942], [2.882, 1.776, 13.98], [3.484, 4.868, 13.99], [6.082, 2.719, 14.076], [-0.286, 5.677, 16.337], [1.576, 0.203, 16.342], [2.81, 6.801, 16.329], [-0.782, 2.365, 16.421], [5.39, 4.602, 16.445], [4.679, 1.326, 16.491], [2.227, 3.516, 16.519], [2.841, 1.711, 19.034], [5.968, 2.749, 19.012], [3.486, 4.956, 18.975], [0.98, 7.055, 18.998], [0.326, 3.899, 19.043], [-2.078, 6.031, 18.992], [8.473, 0.648, 18.978], [2.174, 3.488, 21.586], [5.31, 4.534, 21.51], [2.898, 6.772, 21.476], [4.752, 1.36, 21.6], [-0.218, 5.625, 21.664], [1.664, 0.284, 21.563], [-0.888, 2.493, 21.607]]}, "structure_relaxed_in_r2scan": {"lattice_angstrom": [[8.692, 0.0, 0.0], [-4.346, 7.528, 0.0], [4.578, -3.811, 41.182]], "species": ["Zr", "Zr", "Zr", "Zr", "Zr", "Zr", "Zr", "Se", "Se", "Zr", "Zr", "Zr", "Zr", "Zr", "Zr", "Se", "Se", "Cd", "Cd", "Cd", "Cd", "Se", "Se", "Se", "Se", "Cd", "Cd", "Cd", "Cd", "Se", "Se", "Se", "Se", "Cd", "Cd", "Cd", "Cd", "Se", "Se", "Se", "Se", "Cd", "Cd", "Cd", "Cd", "Se", "Se", "Se", "Se", "Cd", "Cd", "Cd", "Cd", "Se", "Se", "Se", "Se", "Cd", "Cd", "Cd", "Cd", "Se", "Se", "Se", "Se", "Cd", "Cd", "Cd", "Cd", "Zr", "Se", "Se", "Se", "Se", "Se", "Zr", "Zr", "Zr", "Zr", "Zr", "Zr", "Zr", "Zr", "Zr", "Zr", "Zr", "Zr", "Zr", "Zr", "Zr", "Zr", "Zr", "Zr", "Zr", "Zr", "Zr", "Zr", "Zr", "Zr", "Zr", "Zr", "Zr", "Zr"], "cartesian_positions_angstrom": [[3.221, 1.231, -17.289], [3.852, 4.568, -17.224], [6.222, 2.214, -17.242], [0.767, 3.318, -17.082], [-1.599, 5.572, -17.033], [1.314, 6.626, -17.028], [-4.174, 7.55, -16.962], [-1.321, 3.444, -15.204], [3.138, 6.132, -14.86], [3.036, 3.2, -14.744], [-1.1, 7.634, -14.623], [5.602, 5.26, -14.201], [0.542, 5.115, -14.284], [6.109, 1.004, -14.283], [0.484, 1.651, -14.213], [4.85, 2.984, -12.757], [-2.738, 7.379, -12.515], [1.779, 3.556, -11.961], [0.408, 6.987, -11.91], [-1.198, 4.108, -11.898], [7.666, 0.755, -11.672], [-2.112, 3.779, -9.338], [-0.032, 7.49, -9.325], [2.195, 3.694, -9.329], [8.56, -0.004, -9.233], [2.088, 6.2, -8.396], [4.415, 2.493, -8.466], [-2.243, 6.279, -8.452], [0.004, 2.504, -8.382], [2.173, 6.273, -5.757], [4.346, 2.509, -5.757], [-2.173, 6.273, -5.757], [0.0, 2.509, -5.757], [0.0, 0.0, -4.877], [6.519, 3.764, -4.877], [0.0, 7.528, -4.877], [2.173, 3.764, -4.877], [0.0, 0.0, -2.212], [6.519, 3.764, -2.212], [0.0, 7.528, -2.212], [2.173, 3.764, -2.212], [2.173, 6.273, -1.332], [4.346, 2.509, -1.332], [-2.173, 6.273, -1.332], [0.0, 2.509, -1.332], [2.173, 6.273, 1.332], [4.346, 2.509, 1.332], [-2.173, 6.273, 1.332], [0.0, 2.509, 1.332], [0.0, 0.0, 2.212], [6.519, 3.764, 2.212], [0.0, 7.528, 2.212], [2.173, 3.764, 2.212], [0.0, 0.0, 4.877], [6.519, 3.764, 4.877], [0.0, 7.528, 4.877], [2.173, 3.764, 4.877], [2.173, 6.273, 5.757], [4.346, 2.509, 5.757], [-2.173, 6.273, 5.757], [0.0, 2.509, 5.757], [2.066, 6.285, 8.437], [4.406, 2.612, 8.53], [-2.257, 6.374, 8.367], [-0.001, 2.388, 8.432], [2.093, 3.767, 9.201], [-1.964, 3.938, 9.282], [-0.084, 7.566, 9.264], [4.214, 7.459, 9.528], [4.752, 2.991, 11.546], [4.624, 5.963, 11.74], [3.399, 0.232, 11.831], [6.618, 0.978, 11.843], [2.151, 3.548, 11.944], [-1.292, 4.103, 11.977], [-2.099, 5.992, 13.664], [8.472, 0.504, 13.749], [0.937, 7.165, 13.773], [0.478, 3.864, 13.981], [2.911, 1.786, 14.005], [3.53, 4.876, 13.981], [6.148, 2.739, 14.042], [-0.299, 5.717, 16.327], [1.559, 0.189, 16.322], [2.762, 6.808, 16.32], [-0.749, 2.361, 16.428], [5.421, 4.635, 16.425], [4.701, 1.308, 16.483], [2.267, 3.53, 16.525], [2.847, 1.692, 18.993], [5.981, 2.753, 18.955], [3.496, 4.96, 18.939], [1.006, 7.062, 18.967], [0.351, 3.891, 19.005], [-2.066, 6.031, 18.974], [8.484, 0.631, 18.96], [2.187, 3.475, 21.538], [5.28, 4.517, 21.461], [2.896, 6.732, 21.463], [4.751, 1.343, 21.579], [-0.185, 5.606, 21.588], [1.658, 0.315, 21.552], [-0.898, 2.502, 21.558]]}}], "notes_on_the_results": {"notes": ["in cell 1 the two interfaces together are rich in the semiconductor's anions, as the search could choose among a face's endings and add atoms; a real contact with fewer to draw on could have another barrier", "at electron barriers under 0.16 eV the Fermi level is inside r²SCAN's own conduction band, whose electrons may hold the barrier up", "a negative interface energy may mean that the two crystals gain by reacting, or may come from where a free chemical potential was put in its range. The barrier is that of the arrangements found, and another search could give a different one", "the search could add or remove atoms at the chemical potentials given, as if from a reservoir, and the interface energy includes what that gained; had the two crystals been their only source, with pure elements left over, the same cells would give −0.46 J/m², or less if those elements reacted in turn", "the calculated gap is 0.2 to 0.4 eV narrower than the measured one"]}, "run_times": ["structure search with the learned potential PET-MAD (103 atoms): 409 s on 16 vCPUs (Intel Xeon).", "r²SCAN relaxation in our DFT code (103 atoms): 244 s on 16 vCPUs (Intel Xeon).", "r²SCAN single point in our DFT code (103 atoms): 1,171 s on 16 vCPUs (Intel Xeon)."]}